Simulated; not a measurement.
{"reaction": "Al(iBu)3 + HF → Al(iBu)2F + isobutane", "what": "Exchange of iBu in triisobutylaluminium (TIBA) with HF, in the gas", "ligands": {"iBu": "isobutyl"}, "about": "Each species is calculated as one uncharged molecule in vacuum, in its lowest form found, whatever its form in a real solid, liquid or vapour. Molecules are chosen to fill series, and some have never been made.", "series": ["Exchange of X in AlX3 with HF, in the gas", "Exchange of iBu in Al(iBu)3 with a co-reactant, in the gas"], "method": {"program": "The DFT code, in Gaussian basis sets, with all electrons and scalar relativity (X2C).", "structures": "Shapes, conformers and spins were searched with the learned potential OrbMol-v2. The lowest few of each spin were then relaxed in PBE0-D3(BJ), which also gave the harmonic vibrations. That used x2c-TZVPPall on C and H, and the energies' basis on other atoms.", "energies": "Single points on those structures, each with a search for lower electronic states, in x2c-TZVPPall (quadruple zeta from K on) with added diffuse functions, and with no counterpoise correction. Open shells are unrestricted, and so is a singlet where that lowers it. Each species has the spin that is lowest in ωB97M-V, which is the main method. ωB97M(2) is a double hybrid.", "CCSD(T)": "On restricted Hartree–Fock orbitals, in x2c-TZVPPall, plus MP2's change on going to x2c-QZVPPall with added diffuse functions. Hf to Hg instead have cc-pwCVTZ-PP and cc-pwCVQZ-PP, with core potentials. The valence is correlated, with any shells just under it, and the rest is frozen. It isn't extrapolated to a complete basis.", "thermal_terms": "An ideal gas at 1 bar, of rigid rotors with PBE0-D3(BJ)'s unscaled harmonic vibrations. The entropy of modes under about 100 cm⁻¹ is damped by Grimme's formula. Only one conformer counts, so entropies and free energies of floppy molecules are rough. All the methods share these terms, and the spin–orbit shift.", "charges_and_bond_orders": "Intrinsic charges and spin populations come from the DFT code's own form of intrinsic atomic orbitals, and bond orders are Wiberg–Mayer indices in similar orbitals.", "spin_orbit_coupling": "Only degenerate radicals' first-order lowering is counted, from their PBE0 orbitals, or for a free atom from the DFT code's built-in PBE atom."}, "check_against_measurements": "On 30 measured exchange enthalpies (nearly all the mean, per ligand, of replacing all of a centre's halides, methyls or hydrides with HF or water), ωB97M-V is off by a mean of 5 kJ/mol (11%), and passes the marks that were set beforehand. Its changes between like molecules are 19% off, and 58 of the 58 clear ones have the right sign. The other methods' mean errors are PBE0-D3(BJ) 15% on 32, r²SCAN-D4 10% on 32, ωB97M(2) 9.7%, CCSD(T) 7.6%. Cases that the two ωB97M functionals were probably fitted to don't count for those.", "check_of_the_search": "Of 139 random reactions that were searched again, with 2.5 times the effort and other random starts, 0 of 263 species and 2 of 32 saddles came out over 4 kJ/mol lower. The largest fall in a barrier was 41 kJ/mol (13%). The reaction enthalpies moved by a mean of 0.1 kJ/mol (0.04%). That leaves out 1 whose repeat hadn't ended.", "products_less_reactants": {"enthalpy_at_298_K_kJ_per_mol": {"ωB97M-V": -194.9, "PBE0-D3(BJ)": -188.9, "r²SCAN-D4": -202.1, "ωB97M(2)": -196.6, "CCSD(T)": -197.5}, "agreement": "The 5 values agree on its sign. They span 13 kJ/mol, or 7% of ωB97M-V's.", "its_parts_kJ_per_mol": {"ωB97M-V electronic energy": -200.8, "spin–orbit shift": 0.0, "PBE0-D3(BJ) zero-point energy": 10.5, "heating to 298 K": -4.5}, "PBE0-D3(BJ)_entropy_at_298_K_J_per_mol_K": 40, "ωB97M-V_Gibbs_energy_at_1_bar_kJ_per_mol": {"298 K": -207, "500 K": -217, "700 K": -226}, "D3(BJ)_dispersion's_part_of_PBE0's_value_kJ_per_mol": 13.5}, "barrier": {"path": "One step, in the reactant's spin, in which one molecule of the co-reactant binds to the centre, and passes a hydrogen to the leaving ligand's donor atom. No other mechanism was searched, and one may be faster. Any complex of the two reactants isn't calculated here. Where a Lewis acid meets a base such as NH3 or H2O, the barrier from their complex can be higher by 100 kJ/mol or more.", "search": "It's the lowest found in 48 tries with the learned potential OrbMol-v2, refined in PBE0-D3(BJ). Only the potential's own saddle, which lies close by, was followed downhill to both sides.", "check_against_measurements": "This kind of step is unchecked, as the check had no such case. A check on 9 measured activation energies (of β-hydride elimination from alkyls of B, Al and Ga, and of the decay of SiH4, Si2H6 and GeH4) missed its marks, as only 5 gave a saddle in PBE0. With ωB97M-V added for such saddles, 9 of the same cases give one, and ωB97M-V is off by a mean of 10 kJ/mol (6.3%), and most on Si2H6, whose saddle lies under its products. Its changes between like molecules are 83% off, and too few are clear for a verdict.", "notes": ["The saddle lies below the separate reactants, which first bind to each other."], "from_the_separate_reactants_to_the_saddle_without_tunnelling": {"enthalpy_at_298_K_kJ_per_mol": {"ωB97M-V": -25.3, "PBE0-D3(BJ)": -28.9, "r²SCAN-D4": -37.9, "ωB97M(2)": -20.8, "CCSD(T)": -20.1}, "agreement": "The 5 values agree on its sign. They span 18 kJ/mol, or 71% of ωB97M-V's.", "its_parts_kJ_per_mol": {"ωB97M-V electronic energy": -23.6, "spin–orbit shift": 0.0, "PBE0-D3(BJ) zero-point energy": 3.1, "heating to 298 K": -4.8}, "PBE0-D3(BJ)_entropy_at_298_K_J_per_mol_K": -137, "ωB97M-V_Gibbs_energy_at_1_bar_kJ_per_mol": {"298 K": 16, "500 K": 44, "700 K": 73}, "D3(BJ)_dispersion's_part_of_PBE0's_value_kJ_per_mol": -6.6}, "saddle_in_PBE0-D3(BJ)": {"imaginary_wavenumber_cm⁻¹": 312, "breaking": [{"bond": "F–H", "length_Å": 1.016, "order": 0.53}, {"bond": "Al–C", "length_Å": 2.063, "order": 0.6}], "forming": [{"bond": "C–H", "length_Å": 1.684, "order": 0.18}, {"bond": "Al–F", "length_Å": 2.025, "order": 0.26}], "moving_hydrogen's_intrinsic_charge_e": 0.44, "centre's_intrinsic_charge_e": 1.11, "atoms_Å": "Al 0.000 0.000 0.000; C -1.232 3.434 0.192; C -0.386 2.882 -0.946; C -0.486 3.778 -2.173; C -0.775 1.435 -1.264; H -0.953 4.461 0.434; H -1.126 2.837 1.101; H -2.291 3.437 -0.084; H 0.659 2.890 -0.614; H -0.179 4.802 -1.949; H 0.143 3.407 -2.986; H -1.517 3.811 -2.540; H -1.815 1.435 -1.639; H -0.234 1.084 -2.157; C -0.385 -3.092 1.207; C 0.633 -2.905 0.090; C 0.832 -4.209 -0.671; C 0.226 -1.759 -0.841; H -0.483 -2.193 1.823; H -0.107 -3.914 1.870; H -1.372 -3.315 0.793; H 1.591 -2.645 0.557; H 1.581 -4.095 -1.458; H -0.103 -4.518 -1.147; H 1.155 -5.018 -0.011; H 0.968 -1.664 -1.646; H -0.709 -2.029 -1.351; C 3.522 0.834 2.354; C 2.654 0.371 1.192; C 3.103 1.035 -0.102; C 1.166 0.623 1.453; H 4.580 0.624 2.180; H 3.227 0.342 3.284; H 3.414 1.913 2.503; H 2.805 -0.710 1.076; H 2.542 0.665 -0.968; H 4.162 0.855 -0.305; H 2.955 2.118 -0.051; H 0.869 0.124 2.384; H 1.013 1.694 1.637; F -1.910 0.090 0.666; H -1.782 0.726 -0.116"}}, "rates": {"method": "Transition-state theory for this one path, with no tunnelling or recrossing, for a free precursor molecule in 100 Pa of the co-reactant. It's capped where the step or its reverse would outrun the collisions of hard spheres 5 Å across. Where the two bind by over about 90 kJ/mol, most of the precursor can be held as their complex, and reacts more slowly than this. It's the forward rate alone, in the high-pressure limit, so a small molecule at a reactor's pressure can be far slower, and a surface far faster. The rates aren't checked against measurements, and an error of 10 kJ/mol changes one 8-fold at 300 °C. The methods share their entropies, whose error can be tenfold too, and isn't in the spread.", "200 °C": {"log10_of_the_rate_per_s": {"ωB97M-V": 5.6, "PBE0-D3(BJ)": 6.0, "r²SCAN-D4": 6.9, "ωB97M(2)": 5.1, "CCSD(T)": 5.0}, "spread_across_methods_in_powers_of_ten": 2.0, "in_ωB97M-V": {"set_by": "the saddle", "ΔH_kJ_per_mol": -26, "log10_of_the_prefactor_of_exp(−ΔH/RT)_per_s": 2.6}}, "300 °C": {"log10_of_the_rate_per_s": {"ωB97M-V": 5.1, "PBE0-D3(BJ)": 5.4, "r²SCAN-D4": 6.3, "ωB97M(2)": 4.7, "CCSD(T)": 4.6}, "spread_across_methods_in_powers_of_ten": 1.6, "in_ωB97M-V": {"set_by": "the saddle", "ΔH_kJ_per_mol": -27, "log10_of_the_prefactor_of_exp(−ΔH/RT)_per_s": 2.7}}, "400 °C": {"log10_of_the_rate_per_s": {"ωB97M-V": 4.8, "PBE0-D3(BJ)": 5.1, "r²SCAN-D4": 5.8, "ωB97M(2)": 4.5, "CCSD(T)": 4.4}, "spread_across_methods_in_powers_of_ten": 1.4, "in_ωB97M-V": {"set_by": "the saddle", "ΔH_kJ_per_mol": -27, "log10_of_the_prefactor_of_exp(−ΔH/RT)_per_s": 2.7}}}, "species": [{"species": "Al(iBu)3", "name": "triisobutylaluminium (TIBA)", "formula": "C12H27Al", "spin": "singlet", "starts_relaxed": {"by the learned potential": 48, "by DFT, until clearly higher": 2}, "in_PBE0-D3(BJ)": {"bonds_to_the_centre": [{"ligand": "iBu", "count": 3, "distances_Å": {"Al–C": 1.97}, "bond_order": 0.81, "relaxed_force_constant_N_per_m": 215, "ligand's_intrinsic_charge_e": -0.36}], "angles_degrees": {"C–Al–C": [120]}, "centre's_charge_e": {"intrinsic": 1.08, "Bader": 2.28}, "dipole_moment_D": 0.19, "highest_filled_level_eV": -6.9, "orbital_gap_eV": 6.52, "zero_point_energy_kJ_per_mol": 953.1, "entropy_at_298_K_J_per_mol_K": 572, "strongest_harmonic_infrared_bands_[cm⁻¹,km/mol]": [[702, 161], [3019, 91], [3031, 95], [3085, 135], [3111, 259]], "atoms_Å": "Al 0.000 0.000 0.000; C -2.611 3.303 -1.027; C -1.334 2.544 -0.690; C -0.264 2.812 -1.739; C -1.582 1.040 -0.543; H -2.433 4.379 -1.105; H -3.377 3.141 -0.267; H -3.016 2.960 -1.984; H -0.963 2.927 0.268; H -0.072 3.880 -1.860; H 0.689 2.339 -1.475; H -0.572 2.416 -2.711; H -2.377 0.868 0.196; H -1.983 0.646 -1.486; C 0.515 -1.196 -3.051; C -0.245 -2.087 -2.078; C -0.120 -3.549 -2.486; C 0.232 -1.847 -0.643; H 0.375 -0.134 -2.823; H 0.189 -1.350 -4.082; H 1.588 -1.406 -3.006; H -1.306 -1.814 -2.138; H -0.684 -4.195 -1.810; H 0.927 -3.866 -2.450; H -0.486 -3.718 -3.502; H -0.306 -2.519 0.040; H 1.287 -2.142 -0.558; C 3.675 0.883 2.121; C 2.741 0.328 1.054; C 3.219 0.733 -0.334; C 1.291 0.767 1.275; H 4.705 0.546 1.973; H 3.359 0.576 3.119; H 3.675 1.977 2.096; H 2.783 -0.767 1.112; H 2.607 0.279 -1.122; H 4.253 0.430 -0.513; H 3.164 1.819 -0.456; H 0.974 0.492 2.291; H 1.237 1.863 1.249"}}, {"species": "HF", "name": "hydrogen fluoride", "formula": "HF", "smiles": "F", "spin": "singlet"}, {"species": "Al(iBu)2F", "name": "fluorodiisobutylaluminium", "formula": "C8H18AlF", "spin": "singlet", "starts_relaxed": {"by the learned potential": 44, "by DFT, until clearly higher": 3}, "in_PBE0-D3(BJ)": {"bonds_to_the_centre": [{"ligand": "iBu", "count": 2, "distances_Å": {"Al–C": 1.953}, "bond_order": 0.81, "relaxed_force_constant_N_per_m": 228, "ligand's_intrinsic_charge_e": -0.35}, {"ligand": "F", "count": 1, "distances_Å": {"Al–F": 1.663}, "bond_order": 0.66, "relaxed_force_constant_N_per_m": 415, "ligand's_intrinsic_charge_e": -0.6}], "angles_degrees": {"C–Al–C": [124], "C–Al–F": [117, 119]}, "centre's_charge_e": {"intrinsic": 1.3, "Bader": 2.35}, "dipole_moment_D": 2.1, "highest_filled_level_eV": -7.18, "orbital_gap_eV": 6.77, "zero_point_energy_kJ_per_mol": 643.0, "entropy_at_298_K_J_per_mol_K": 493, "strongest_harmonic_infrared_bands_[cm⁻¹,km/mol]": [[706, 89], [810, 78], [3016, 109], [3086, 86], [3115, 145]], "atoms_Å": "Al 0.000 0.000 0.000; C 3.213 0.380 -0.275; C 2.352 1.242 -1.189; C 3.140 1.664 -2.421; C 1.059 0.509 -1.560; H 2.692 0.126 0.656; H 4.139 0.885 0.007; H 3.479 -0.558 -0.770; H 2.088 2.153 -0.636; H 2.541 2.303 -3.072; H 3.438 0.785 -3.001; H 4.048 2.211 -2.152; H 0.454 1.135 -2.229; H 1.299 -0.389 -2.142; C -1.653 -0.344 3.052; C -0.319 0.378 2.938; C 0.839 -0.589 3.139; C -0.190 1.113 1.600; H -1.753 -0.835 4.023; H -2.488 0.352 2.942; H -1.750 -1.109 2.277; H -0.273 1.119 3.746; H 0.813 -1.386 2.384; H 0.793 -1.076 4.116; H 1.803 -0.081 3.063; H -1.049 1.782 1.458; H 0.686 1.774 1.619; F -0.805 -1.454 -0.067"}}, {"species": "isobutane", "name": "isobutane", "formula": "C4H10", "smiles": "CC(C)C", "spin": "singlet"}], "run_times": ["search over shapes, conformers and spins, with the learned potential OrbMol-v2, 4 runs (2 to 40 atoms): 10 to 460 s each on 4 vCPUs (AMD EPYC).", "PBE0-D3(BJ) relaxations and vibrations, in the DFT code, 2 runs (28 to 40 atoms): 142 to 331 s each on 16 vCPUs (AMD EPYC).", "single points in four functionals, with PBE0's charges and bond orders, in the DFT code, 3 runs (28 to 42 atoms): 73 to 272 s each on 16 vCPUs (AMD EPYC).", "PBE0-D3(BJ) relaxations and vibrations, in the DFT code, 2 runs (2 to 14 atoms): 4 to 44 s each on 4 vCPUs (AMD EPYC).", "single points in four functionals, with PBE0's charges and bond orders, in the DFT code, 2 runs (2 to 14 atoms): 9 to 52 s each on 4 vCPUs (AMD EPYC).", "CCSD(T) in a triple-zeta basis, and MP2 in a quadruple-zeta one, in the DFT code, 3 runs (28 to 42 atoms): 26 to 92 s each on one H200.", "CCSD(T) in a triple-zeta basis, and MP2 in a quadruple-zeta one, in the DFT code (2 atoms): 3 s on 4 vCPUs (AMD EPYC).", "CCSD(T) in a triple-zeta basis, and MP2 in a quadruple-zeta one, in the DFT code (14 atoms): 26 s on 16 vCPUs (AMD EPYC).", "search for the saddle point, with the learned potential OrbMol-v2 (42 atoms): 1,957 s on 4 vCPUs (AMD EPYC).", "PBE0-D3(BJ) saddle search and vibrations, in the DFT code (42 atoms): 236 s on 16 vCPUs (AMD EPYC)."]}